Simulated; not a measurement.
{"property": "how strain changes a hop's barrier", "host": "monoclinic ZrO2", "formula": "ZrO2", "defect": "Sn on a site of Zr paired with a vacancy of Zr", "symbol": "Sn_Zr–v_Zr", "method": "Plane-wave PAW DFT, in a supercell of 144 sites with one k-point away from Γ, Gaussian smearing of 0.01 eV and no symmetry, at 0 K and without vibrations, dispersion or spin–orbit coupling. The starts are the lowest form and the highest saddle of the lowest path for long-range travel that a search with elastic bands had found in r²SCAN, without strain and with an older build. That path keeps the vacancy within 5.2 Å of the guest. r²SCAN relaxed the atoms to 0.005 eV/Å without strain, and to 0.01 at each strain of the series. The saddle, to twice those forces, came from a minimum-mode search that tested its curvature and order once but not its ends, and was mostly followed by relaxations across that mode and our own Newton steps along it. HSE06 and PBEsol each moved the atoms again, without strain. Each method has its own lattice and elastic constants, and its cutoff's middle is 570 eV in r²SCAN, 510 eV in HSE06 and 510 eV in PBEsol. Each relaxed cell was searched for lower electronic states. A strained one starts from the unstrained structure and magnetic order, so another form may come lower under strain. Dipoles come from the stress less the perfect supercell's, averaged over the defect's own symmetry. Charged formation energies have Kumagai and Oba's correction, with r²SCAN's static permittivity and its slope in the strain. Their dipoles take the band edge's own slope, in place of the program's estimated offset. A barrier is a plain difference of energies.", "known_error": "This kind missed its check against measurements. The main methods missed five measured migration volumes, all small, by 93% of their mean size on average. Only one was in a host with a gap, germanium, where r²SCAN has the right sign but over twice the size. No saddle's anisotropy was checked. A migration volume can depend on the supercell's size, mostly in oxides and Ge. In r²SCAN a larger supercell changed 13 of 77 migration volumes by over 10% and 0.5 Å³, with a median of 19% among those. Ten of them were among the 32 in oxides, and two among the five in Ge.", "definitions": "Strain and stress are positive in tension. The conventional cell's a lies along x and its b in the plane of x and y, and tensors are listed as xx, yy, zz, yz, xz and xy. The elastic dipole is minus the formation energy's slope in the strain, with the atoms' chemical potentials fixed. The relaxation volume is that energy's slope in the pressure, where 1 Å³ is 6.24 meV/GPa. It's the crystal's change of volume at a fixed number of sites. An atom's listed neighbours are only its nearest, and may leave out bonds that are over about a tenth longer. So these volumes and the series leave out the new site that a vacancy's atom may take elsewhere, which its formation volume and enthalpy would include. A charged defect's values depend on where its electrons go, and have the Fermi level tied to the valence band's top unless they name the conduction band. Where a strain splits either edge, dipoles and slopes take its mean. The barrier is the saddle's energy over the lowest form's, which needn't lie beside it, and leaves out the defect's formation. The migration dipole is the saddle's less the mean over the lowest form's orientations, and a positive migration volume means that pressure raises the barrier. Under biaxial strain the crystal is a film on the named plane with a free face, and under uniaxial stress a bar along the named direction with free sides, both by linear elasticity.", "notes": ["Another form lay within 0.15 eV of the lowest, and could fall below it under strain.", "This charge needn't be the stable one at a given Fermi level.", "Without strain, one such path runs only along one line, or any equivalent one, and the search found none as low that spreads further.", "In r²SCAN the correction for the charge's images gives +3 Å³ of the relaxation volume of the lowest form, which is less sure for that.", "In r²SCAN the correction for the charge's images gives +3 Å³ of the relaxation volume of the saddle, which is less sure for that."], "host_crystal": {"space_group": "P2_1/c", "a_b_c_Å": {"r²SCAN": [5.153, 5.225, 5.33], "HSE06": [5.15, 5.197, 5.323], "PBEsol": [5.128, 5.211, 5.296]}, "β_in_r²SCAN_degrees": 99.4, "volume_per_atom_Å3": {"r²SCAN": 11.8, "HSE06": 11.71, "PBEsol": 11.63}, "bulk_modulus_GPa": {"r²SCAN": 176, "HSE06": 203, "PBEsol": 170}, "elastic_constants_in_r²SCAN_GPa": {"C11": 320, "C12": 175, "C13": 88, "C15": 48, "C22": 399, "C23": 166, "C25": -6, "C33": 248, "C35": 9, "C44": 86, "C46": -10, "C55": 89, "C66": 130}, "band_gap_eV": {"r²SCAN": 4.15, "HSE06": 5.3, "PBEsol": 3.59}, "gap_under_pressure_meV_per_GPa": {"r²SCAN": 0.8, "HSE06": -3.6, "PBEsol": 6.0}}, "lowest_form": {"charge": -4, "net_spin_μB": 0, "structure_in_r²SCAN": {"point_group_within_0.1_Å": "1", "in_words": "One Sn has 6 O at 2.04 to 2.15 Å and 1 O at 2.39 Å, and lies on a site of Zr, which in the perfect crystal has 7 neighbours at a mean 2.16 Å. A site of Zr, which in the perfect crystal has 7 neighbours at a mean 2.16 Å, is empty, with 2 O at 2.17 to 2.20 Å and 5 O at 2.35 to 2.51 Å from its middle. The host's other largest moves are O by 0.31 Å and O by 0.30 Å.", "nearest_atoms_Å": ["Sn 0.01 2.60 0.03", "O 1.79 1.62 0.24", "O 1.13 4.16 -0.72", "O -0.67 1.22 -1.41", "O -1.57 3.73 0.92", "O 0.75 3.30 1.91", "O -1.03 1.11 1.17", "O 1.15 -0.91 -0.72", "O 1.86 -3.71 0.26", "O -0.76 -4.19 -1.59", "O -1.19 3.71 -1.71", "O 0.68 -1.97 2.19", "O -1.25 -4.29 1.25", "O -1.81 -1.33 1.13", "O -1.31 -1.41 -1.81"]}, "Bader_charges_and_volumes_in_r²SCAN": "Sn +2.59 e and 9.9 Å³; the perfect host's O -1.34 e and 12.7 Å³; the perfect host's Zr +2.69 e and 10.0 Å³", "elastic_dipole_eV": {"r²SCAN": [21.0, 5.8, 2.9, 0.4, 0.0, -1.3], "HSE06": [21.4, 7.8, 0.2, 0.2, 0.3, -1.4], "PBEsol": [22.4, 5.7, 6.3, 0.5, -0.4, -0.8]}, "relaxation_volume_Å3": {"r²SCAN": 9.7, "HSE06": 7.6, "PBEsol": 12.6}, "relaxation_volume_with_the_Fermi_level_at_the_conduction_band_Å3": {"r²SCAN": 9.3, "HSE06": 9.9, "PBEsol": 8.8}}, "saddle": {"charge": -4, "net_spin_μB": 0, "structure_in_r²SCAN": {"point_group_within_0.1_Å": "1", "in_words": "One Sn lies between the sites, with 3 O at 1.89 to 1.93 Å. One O has 1 Sn at 1.89 Å and 1 Zr at 2.06 Å, and lies 0.75 Å from a site of O, which in the perfect crystal has 3 neighbours at a mean 2.09 Å. A site of Zr, which in the perfect crystal has 7 neighbours at a mean 2.16 Å, is empty, with 6 O at 2.07 to 2.46 Å and 1 O at 2.77 Å from its middle. A site of Zr, which in the perfect crystal has 7 neighbours at a mean 2.16 Å, is empty, with 3 O at 2.10 to 2.25 Å and 4 O at 2.41 to 2.54 Å from its middle. The host's other largest moves are O by 0.57 Å.", "nearest_atoms_Å": ["O 0.62 -0.51 1.07", "Sn 0.04 0.20 -0.58", "O 1.03 0.77 -2.12", "O -1.89 0.12 -0.68", "Zr 2.43 -1.46 0.74", "O 1.68 -1.90 -1.15", "O 1.36 2.18 1.22", "O -1.20 2.69 -0.53", "O -0.85 -2.50 -3.09", "O -1.30 -2.56 -0.26", "O -1.74 2.93 2.31", "O -2.30 -0.02 2.19", "O -1.31 0.26 -3.35", "O 0.02 0.77 3.50"]}, "Bader_charges_and_volumes_in_r²SCAN": "Sn +2.38 e and 13.5 Å³; O -1.22 e and 13.8 Å³", "elastic_dipole_eV": {"r²SCAN": [20.4, 7.1, -2.2, -7.6, 4.3, 3.1], "HSE06": [23.3, 11.2, -3.6, -7.4, 4.1, 3.4], "PBEsol": [20.3, 5.0, 1.1, -7.7, 3.9, 2.6]}, "relaxation_volume_Å3": {"r²SCAN": 5.9, "HSE06": 6.6, "PBEsol": 7.8}, "relaxation_volume_with_the_Fermi_level_at_the_conduction_band_Å3": {"r²SCAN": 5.4, "HSE06": 8.9, "PBEsol": 4.0}}, "hop": {"largest_moves_between_its_ends": "Sn by (0.1, 2.0, 1.4) Å", "barrier_eV": {"r²SCAN": 2.38, "HSE06": 2.4, "PBEsol": 2.19}, "migration_dipole_eV": {"r²SCAN": [-0.5, 1.4, -5.0, -7.6, 4.3, 3.1], "HSE06": [2.0, 3.6, -3.7, -7.4, 3.8, 3.4], "PBEsol": [-2.0, -0.6, -5.1, -7.7, 4.2, 2.6]}, "migration_volume_Å3": {"r²SCAN": -3.8, "HSE06": -0.9, "PBEsol": -4.7}, "slopes_of_the_barrier": {"meV_per_%_of_biaxial_strain": {"(0 0 1)": {"r²SCAN": -44, "HSE06": -75, "PBEsol": -9}}, "meV_per_%_of_strain_under_uniaxial_stress": {"[1 0 0]": {"r²SCAN": 32, "HSE06": 8, "PBEsol": 38}}}, "classical_rates_with_an_assumed_prefactor_of_1e13_per_s": {"at_400_°C": {"log10_of_hops_per_s": {"r²SCAN": -4.8, "HSE06": -5.0, "PBEsol": -3.4}, "factor_at_1_GPa_of_pressure": {"r²SCAN": 1.5, "HSE06": 1.1, "PBEsol": 1.7}, "range_of_the_methods_in_decades": 1.5}}}, "agreement_of_the_methods": "Each of the defect's volumes and slopes has 3 methods. Of the 7 that aren't close to zero, they agree on every sign, and their range is a median 55% of the largest size.", "series_in_r²SCAN": {"hydrostatic_pressure": {"volume_change_%": [-1.5, 0.0, 1.5], "pressure_GPa": [2.44, 0.0, -2.84], "lowest_form": {"mean_distance_from_Sn_to_its_6_nearest_O_Å": [2.103, 2.105, 2.106], "mean_distance_from_an_empty_site_of_Zr_to_its_neighbours_Å": [2.351, 2.366, 2.384]}, "saddle": {"mean_distance_from_Sn_to_its_3_nearest_O_Å": [1.923, 1.915, 1.911], "mean_distance_from_an_empty_site_of_Zr_to_its_neighbours_less_any_that_has_left_its_site_Å": [2.322, 2.337, 2.352]}, "barrier_eV": [2.299, 2.377, 2.413]}, "biaxial_strain_on_(0 0 1)": {"strain_%": [-2.0, -1.0, 0.0, 1.0, 2.0], "stress_GPa": [-7.99, -4.03, 0.0, 3.92, 7.67], "volume_change_per_unit_strain": 0.99, "lowest_form": {"mean_distance_from_Sn_to_its_6_nearest_O_Å": [2.076, 2.092, 2.105, 2.117, 2.13], "mean_distance_from_an_empty_site_of_Zr_to_its_neighbours_Å": [2.322, 2.346, 2.366, 2.386, 2.405]}, "saddle": {"mean_distance_from_Sn_to_its_3_nearest_O_Å": [1.918, 1.916, 1.915, 1.912, 1.911], "mean_distance_from_an_empty_site_of_Zr_to_its_neighbours_less_any_that_has_left_its_site_Å": [2.306, 2.321, 2.337, 2.354, 2.37]}, "barrier_eV": [2.436, 2.406, 2.377, 2.316, 2.219]}, "uniaxial_stress_along_[1 0 0]": {"strain_%": [-1.0, 0.0, 1.0], "stress_GPa": [-2.08, 0.0, 2.22], "volume_change_per_unit_strain": 0.52, "lowest_form": {"mean_distance_from_Sn_to_its_6_nearest_O_Å": [2.105, 2.105, 2.104], "mean_distance_from_an_empty_site_of_Zr_to_its_neighbours_Å": [2.364, 2.366, 2.369]}, "saddle": {"mean_distance_from_Sn_to_its_3_nearest_O_Å": [1.919, 1.915, 1.913], "mean_distance_from_an_empty_site_of_Zr_to_its_neighbours_less_any_that_has_left_its_site_Å": [2.334, 2.337, 2.34]}, "barrier_eV": [2.338, 2.377, 2.398]}}, "run_times": ["r²SCAN relaxation and search for lower states of the perfect supercell, in the DFT code (144 atoms): 147 s on 8 vCPUs (AMD EPYC).", "r²SCAN relaxation and search for lower states, in the DFT code (143 atoms): 456 s on 8 vCPUs (Intel Xeon).", "r²SCAN relaxations and searches for lower states under strain of the perfect supercell, in the DFT code, 3 runs (144 atoms): 333 to 593 s each on 8 vCPUs (AMD EPYC).", "r²SCAN relaxations and searches for lower states under strain, in the DFT code (143 atoms): 2,590 s on 8 vCPUs (Intel Xeon).", "r²SCAN saddle search and search for lower states, in the DFT code (143 atoms): 1,185 s on 8 vCPUs (Intel Xeon).", "r²SCAN saddle searches and searches for lower states under strain, in the DFT code (143 atoms): 1,671 s on 8 vCPUs (AMD EPYC).", "HSE06 relaxation and search for lower states of the perfect supercell, in the DFT code (144 atoms): 37 s on one H200.", "HSE06 relaxation and search for lower states, in the DFT code (143 atoms): 34 s on one H200.", "HSE06 saddle search and search for lower states, in the DFT code (143 atoms): 47 s on one H200.", "PBEsol relaxation and search for lower states of the perfect supercell, in the DFT code (144 atoms): 89 s on 8 vCPUs (AMD EPYC).", "PBEsol relaxation and search for lower states, in the DFT code (143 atoms): 130 s on 8 vCPUs (Intel Xeon).", "PBEsol saddle search and search for lower states, in the DFT code (143 atoms): 108 s on 8 vCPUs (AMD EPYC)."]}